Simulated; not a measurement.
{"formula": "FePt2", "space_group": "I4/mmm", "property": "electric field gradients and quadrupole couplings", "method": {"name": "r²SCAN", "program": "dft", "known_error": "These runs use the DFT code's usual PAW data, as the ground state did."}, "notes": ["The gradients are for atoms at rest. Vzz is the tensor's principal value of largest size.", "Spin–orbit coupling is left out, which can move the gradients at and beside Pt. In our tests it moved some heavy elements' by next to nothing, and Bi's in Bi₂Se₃ by over half.", "We haven't compared a gradient at Pt with measurement, so the known error doesn't cover it.", "The gradients are those of the magnetic state, whose order, uneven filling of the orbitals or slight distortion can give a site a gradient or an asymmetry that the structure's symmetry forbids. Where it makes a site's atoms differ, the largest is given.", "The remaining notes are on the crystal's structure and ground state.", "r²SCAN puts the magnetic metals Cr, Fe and Co too low in energy beside many of their compounds, so one that has been made can seem unstable, most of all where that element is among its competing phases.", "r²SCAN can give a metal moments that are too large, or that the real one lacks, and can choose the wrong order."], "caution": "Some of these results are doubtful; see the notes after them.", "values": {"sites": {"Fe": {"Vzz_1e21_V_per_m2": 2.07, "asymmetry": 0.0}, "Pt": {"Vzz_1e21_V_per_m2": 7.69, "asymmetry": 0.0, "Vzz_axis": "along c"}}}, "structure": {"cell": {"a": 2.746, "c": 11.44}, "sites": [["Fe", "2a", 0, 0, 0], ["Pt", "4e", 0, 0, 0.3424]], "relaxed_in": "r²SCAN", "starting_structure": "a calculated one from the Alexandria database"}, "ground_state": {"method": "r²SCAN", "program": "dft", "energy_above_hull_meV_per_atom": 4, "magnetic_order": "ferromagnetic"}, "notes_on_the_results": {"notes": ["By Löwdin's projections in the DFT code, Pt's d orbitals hold 9.04 electrons, and dxy + dx²−y² − (dxz + dyz)/2 − dz² is −0.04, with z along the axis of Vzz. These counts move charge from anions to cations, so they compare only between sites with like neighbours, and to about 0.03 electron. A positive imbalance makes Vzz more positive, but uneven p orbitals, which aren't counted, often outweigh it.", "The gradient at Pt is what is left of large parts that cancel.", "At Fe, a coarser mesh of k-points may change the gradient by up to a quarter, or by 0.04 × 10²¹ V/m² where it is small."]}, "run_times": {"this_property": ["r²SCAN single point with electric field gradients (3 atoms, 24,696 k-points, spin-polarised): 39 s on 16 vCPUs (Intel Xeon).", "r²SCAN single point with electric field gradients on a coarser k-mesh as a check (3 atoms, 9,000 k-points, spin-polarised): 2.3 min on 4 vCPUs (Intel Xeon).", "r²SCAN single point (3 atoms, 4,608 k-points, spin-polarised): 46 s on 4 vCPUs (Intel Xeon).", "Together these used 23 vCPU-minutes."]}}